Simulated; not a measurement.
{"property": "XPS core-level shifts at a defect", "host": "cubic BN", "formula": "BN", "space_group": "F-43m", "defect": "Ti on a site of B", "symbol": "Ti_B(+1)", "charge": 1, "series": ["Core-level shifts of the host's atoms around a guest on a site of B in cubic BN"], "method": "Every value is calculated by DFT, and not measured, in the plane-wave PAW program VASP 6.6.1. The cell has 216 sites, on a lattice from r²SCAN in our DFT code, with one mean-value k-point, a cutoff of 410 eV and the PAW files B_GW, N and Ti_sv. The start is the lowest state of this charge in an earlier search of many sites, shapes and spins, in r²SCAN and HSE06. Its relaxation is in the meta-GGA r²SCAN, as a closed shell. That state's bonds, charges and core levels are used to choose at most three atoms, within 5.5 Å of the defect. On that structure, r²SCAN, the screened hybrid HSE06 and the GGA PBEsol give each one's binding energy as the difference of two total energies (ΔSCF), without and with a whole core hole. Its electron leaves the cell, the valence electrons relax, and the atoms and the other core electrons are held. The hole has no spin, and there is no spin–orbit coupling. Such an energy holds a constant of the PAW file, so only its shift is given, from a reference in the same supercell. Our own code aligns each cell with the perfect one by its far atoms' core levels, and takes out the potential of a charged defect's images, as Kumagai and Oba's point charges (Phys. Rev. B 89, 195205) in the crystal's calculated static permittivity. Bader charges are from critic2, with the smooth valence density summed in the whole density's basins, so they can differ from all-electron ones. The warm-ups start from neutral atoms' density, which in a charged cell draws a harmless warning from VASP's mixer (BRMIX).", "definitions": "A positive shift is to a higher binding energy. It's that between two peaks of one sample, with one Fermi level, in the limit of few defects. A defect that moves the Fermi level also moves all the peaks together, which isn't counted. A charged defect's own potential is counted, with no screening by free carriers or by a nearby defect of the other sign. The initial-state part is from the Kohn–Sham core level in the ground state, and the screening part is the rest, which is negative where the electrons screen the hole better than at the reference. The final state is the one that an SCF with a closed shell reached, and there are no satellites, widths or intensities. Few atoms lie beside a dilute defect, so a shift doesn't show that its peak could be seen. A small v is a vacancy.", "lab_check": "This method missed its lab check, whose mark was a mean miss of 25%. On 36 shifts of a host's atom with one or two known bonds changed, r²SCAN's mean miss was 0.63 eV, or 56% of the measured shifts' mean size (59% in HSE06 and 52% in PBEsol). Of the 34 that were measured at 0.3 eV or more, it gave 33 the right sign and 1 almost no shift, but it gave the smaller shift of Si–H in silicon the wrong sign. All are lines of O, C, Si, Ge or As, so no metal's line was checked, and none was measured at a lone defect in a bulk crystal. They are of the same bond at a surface, at an interface or in a film, where its strain, screening and charge differ. Our shift was too large in 13 of the 14 where our defect was charged (mostly O–H), and too small in 15 of the 22 where it was neutral. On 6 shifts between two forms of a guest, mostly in heavily doped or implanted samples, r²SCAN's mean miss was 2.55 eV (89%), with every sign right. Most of that miss is from two shifts in SiO₂ between forms of opposite charge, which it made about 2.5 times too large.", "known_error": "In our tests in r²SCAN, a cell about twice as large moved 35 shifts at 16 charged defects by a mean 0.02 eV (1.5% of their mean size) and at most 0.08, and 12 shifts at 6 neutral ones by a mean 0.04 eV (6%) and at most 0.15, at a deep defect in silicon. A cutoff of 600 eV with harder PAW files for the light elements moved 20 shifts by a mean 0.01 eV (0.7%). Like atoms' core levels in the perfect cells differ by up to 0.04 eV, and mostly by under 0.01, so a shift of under 0.1 eV means little. Searching 47 defects again, with three times the random moves, found a state that was over 0.1 eV lower at 5 of their 154 stable charges (3%), all in oxides.", "notes": ["Ti's own line isn't given, as this defect is the reference for Ti's other forms in this crystal.", "In our test on one pair of gas molecules, the frozen core of this PAW file for B made the B 1s shift 7% larger than all-electron ΔSCF's in PySCF."], "lines": [{"line": "N 1s", "atom": "N2", "which": "the N whose bonds the defect changes most, or one of several such, which is on or near a site of its own, 1.8 Å from the nearest part of the defect", "neighbours_in_r²SCAN": "3 B at 1.55 Å and 1 Ti at 1.81 Å", "Bader_charge_in_r²SCAN_e": -1.98, "against": "the line of N in the perfect crystal", "shift_eV": {"r²SCAN": 0.23, "HSE06": 0.26, "PBEsol": 0.24}, "agreement_between_methods": "The three methods agree on the sign. They span 0.03 eV, or 12% of their mean size.", "parts_in_r²SCAN_eV": {"initial_state": 0.53, "screening": -0.3}, "alignment_and_images_included_in_r²SCAN_eV": 0.62, "reference_sites_in_r²SCAN": [{"neighbours": "4 B at 1.56 Å", "Bader_charge_e": -2.19}]}, {"line": "B 1s", "atom": "B8", "which": "of the B at and around the defect, the one with the largest initial-state shift, which is on or near a site of its own, 2.6 Å from the nearest part of the defect", "neighbours_in_r²SCAN": "4 N at 1.53 to 1.57 Å", "Bader_charge_in_r²SCAN_e": 2.2, "against": "the line of B in the perfect crystal", "shift_eV": {"r²SCAN": 0.8, "HSE06": 0.82, "PBEsol": 0.79}, "agreement_between_methods": "The three methods agree on the sign. They span 0.03 eV, or 4% of their mean size.", "parts_in_r²SCAN_eV": {"initial_state": 0.83, "screening": -0.03}, "alignment_and_images_included_in_r²SCAN_eV": 0.61, "reference_sites_in_r²SCAN": [{"neighbours": "4 N at 1.56 Å", "Bader_charge_e": 2.19}]}, {"line": "N 1s", "atom": "N17", "which": "of the N at and around the defect, the one with the largest initial-state shift, which is on or near a site of its own, 3.0 Å from the nearest part of the defect", "neighbours_in_r²SCAN": "4 B at 1.57 Å", "Bader_charge_in_r²SCAN_e": -2.19, "against": "the line of N in the perfect crystal", "shift_eV": {"r²SCAN": 0.69, "HSE06": 0.71, "PBEsol": 0.68}, "agreement_between_methods": "The three methods agree on the sign. They span 0.03 eV, or 4% of their mean size.", "parts_in_r²SCAN_eV": {"initial_state": 0.76, "screening": -0.07}, "alignment_and_images_included_in_r²SCAN_eV": 0.6, "reference_sites_in_r²SCAN": [{"neighbours": "4 B at 1.56 Å", "Bader_charge_e": -2.19}]}], "structure_in_r²SCAN": {"shape": "One Ti lies on a 4-fold site of B, with 4 N at 1.81 Å.", "largest_force_eV_per_Å": 0.01, "nearest_and_most_shifted_atoms": {"columns": "atom, x, y and z (Å from the defect's middle), Bader charge (e), and initial-state shift (eV; B 1s and N 1s) from its own site in the perfect crystal, or for one of the defect's own atoms from its reference", "rows": ["Ti1 0.000 0.000 0.000 +1.93 –", "N2 -1.049 1.043 -1.043 -1.98 +0.53", "N3 1.043 -1.049 -1.043 -1.98 +0.53", "N4 1.044 1.043 1.049 -1.98 +0.53", "N5 -1.045 -1.047 1.046 -1.98 +0.53", "B6 -0.010 1.856 -1.857 +2.20 +0.83", "B7 1.857 1.856 0.011 +2.20 +0.83", "B8 1.857 -0.011 -1.856 +2.20 +0.83", "B9 -1.861 1.856 -0.006 +2.20 +0.82", "B10 0.006 1.856 1.861 +2.20 +0.82", "B11 -1.861 0.006 -1.856 +2.20 +0.82", "B12 0.006 -1.861 -1.856 +2.20 +0.82", "B13 1.857 0.006 1.861 +2.20 +0.82", "B14 1.857 -1.861 -0.006 +2.20 +0.82", "B15 -1.860 -0.011 1.860 +2.20 +0.82", "B16 -1.860 -1.861 0.010 +2.20 +0.82", "N17 0.901 2.710 -0.900 -2.19 +0.76"]}, "primitive_cell_Å": ["1.8049 -1.8049 0.0000", "-1.8049 0.0000 -1.8049", "1.8049 1.8049 0.0000"], "supercell_matrix": [[-3, 0, 3], [-3, 0, -3], [-3, -6, -3]], "nearest_image_Å": 10.8}, "run_times": ["r²SCAN relaxation in VASP, with core levels and a triplet's single point (216 atoms): 445 s on 16 vCPUs (Intel Xeon).", "r²SCAN relaxation of the perfect cell in VASP, with core levels (216 atoms): 154 s on 16 vCPUs (AMD EPYC).", "r²SCAN single point in VASP, and its Bader charges in critic2, 2 runs (216 atoms): 165 to 168 s each on 16 vCPUs (AMD EPYC).", "r²SCAN single points without a core hole and with each, in VASP, from a semilocal warm-up, 3 runs (216 atoms): 161 to 443 s each on 16 vCPUs (AMD EPYC).", "HSE06 single point without a core hole, in VASP, from a semilocal warm-up, 2 runs (216 atoms): 448 to 555 s each on 16 vCPUs (AMD EPYC, Intel Xeon).", "HSE06 single point with a core hole, in VASP, from a semilocal warm-up, 5 runs (216 atoms): 319 to 612 s each on 16 vCPUs (AMD EPYC, Intel Xeon).", "PBEsol single points without a core hole and with each, in VASP, from a semilocal warm-up, 3 runs (216 atoms): 101 to 239 s each on 16 vCPUs (AMD EPYC).", "PBEsol single point without a core hole, in VASP, from a semilocal warm-up (216 atoms): 150 s on 16 vCPUs (AMD EPYC)."]}